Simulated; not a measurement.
{"formula": "Sr3Co(CN)3", "space_group": "P6_3/m", "property": "point defect", "of": {"defect": "Co vacancy"}, "method": {"name": "HSE06 supercell at one k-point, with the atoms held where r²SCAN left them after a search in PBEsol, and corrected for its size", "program": "VASP 6.6.1, with our DFT code for the band gap and the permittivities, and pydefect 0.10.1 for the correction"}, "notes": ["Charges from +3 to −3 were calculated, in a supercell of 60 atoms whose images lie 10.2 Å apart. There, at one mean-value k-point, away from Γ, VASP relaxed 26 defect structures with PBEsol, and then, with r²SCAN, the best at each charge that the defect held. A relaxation stops, often at its first step in the second functional, once it is predicted to gain under 4 meV more in the first or 8 meV in the second, and that gain is counted. One that runs out of steps may have up to 50 meV left. The size correction (after Kumagai and Oba) uses a static permittivity of 10.2 to 12.8 by axis.", "Only the nearest neighbours are listed, so longer bonds may be left out.", "HSE06 may make the gap of a non-magnetic compound of Co far too wide, as it does pyrite's by over 1 eV, so levels may lie nearer one edge or both than is given.", "The remaining notes are on the crystal's structure and ground state.", "The gap in r²SCAN is typically 20 to 30% too narrow, by our tests."], "caution": "Some of these results are doubtful; see the notes after them.", "structure": {"cell": {"a": 8.68, "c": 5.389}, "sites": [["Sr", "6h", 0.372, 0.0655, 0.25], ["Co", "2c", "1/3", "2/3", 0.25], ["C", "6h", 0.1492, 0.6957, 0.25], ["N", "6h", 0.0236, 0.7248, 0.25]], "relaxed_in": "r²SCAN", "starting_structure": "a calculated one from the Materials Project"}, "values": {"host_band_gap_eV": 1.69, "stable_charges": [3, 1, 0], "further_charges_may_be_stable": true, "transition_levels": [{"charges": "+3/+1", "above_valence_band_eV": 0.09, "below_conduction_band_eV": 1.6}, {"charges": "+1/0", "above_valence_band_eV": null, "below_conduction_band_eV": null}]}, "ground_state": {"method": "r²SCAN", "program": "our DFT code", "energy_above_hull_meV_per_atom": 0, "magnetic_order": "none"}, "notes_on_the_results": {"notes": ["VASP then ran HSE06 on three of the defect's structures and on the perfect cell, with the atoms held. Those are the states that were stable in r²SCAN or might become so, and the hybrid hasn't tested any other charge. The valence-band top is the perfect cell's highest level, moved by r²SCAN's step from its k-point to the true top, and the gap of 1.7 eV is HSE06's by our DFT code.", "As the Fermi level rises through the gap, the defect's charge goes from +3 to +1, then 0. (+3/+1) lies 0.09 eV above the valence-band top and 1.60 eV below the conduction-band bottom. It takes more than one electron at once, but there the charge +2 lies 0.01 eV higher, so near that a negative U isn't shown. (+1/0) isn't settled: at a charge of 0, its electron might trap itself in so polar a crystal, and no distortion that would trap it was calculated. It isn't known whether the defect can turn negative.", "Counting from the valence-band top, the study from r²SCAN's energies, in the same gap, has (+3/+2) at 0.01 eV; (+2/+1) at 0.08 eV; (+1/0) not settled.", "At a charge of +1, one C atom nearby moves 1.1 Å towards the site, and then has 1 C at 1.30 Å and 1 N at 1.32 Å, while 2 other C atoms move 0.6 to 0.9 Å. At a charge of +3, its 3 nearest C (at first 1.74 Å away) move by up to 0.9 Å outwards.", "At a charge of +1, HSE06 leaves a force of 0.8 eV/Å, net of any in the perfect cell, on an atom, so that state might gain up to some tenths of an eV by relaxing.", "That near the valence-band top, and at so high a charge, (+3/+1) may not lie in the gap at all, given the error of the correction for the cell's size."], "on_the_method": {"known_error": "This sort of defect wasn't checked systematically, but donors' levels deeper than 0.1 eV were 0.3 eV from measured ones on average, and anion vacancies' 0.5 eV."}}, "run_times": {"this_property": ["Our DFT code, r²SCAN single point (20 atoms, 45 k-points): 8 s on 4 vCPUs (Intel Xeon 6975P-C).", "Our DFT code, HSE06 single point with band energies (20 atoms, 45 k-points, bands at 1 k-point): 74 s on 16 vCPUs (AMD EPYC).", "Our DFT code, r²SCAN single point with band energies (20 atoms, 96 k-points, bands at 4 k-points): 18 s on 4 vCPUs (AMD EPYC).", "Our DFT code, r²SCAN DFPT Γ-point phonons, permittivity and Born charges with their ground state (20 atoms, 45 k-points, further k-points of its own for the field's response): 50 s on 16 vCPUs (AMD EPYC).", "pydefect, finite-size charge corrections, 35 runs: 2 to 4 s each on 4 vCPUs (AMD EPYC), summing to 91 s.", "Its runs, timed or not, include those on the perfect crystal, and the semilocal search for the defect's structures."]}}